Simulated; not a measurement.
{"material": "A free film of wurtzite (P6₃mc) ZnO with (10-10) faces, 6 layers of cations thick, in a 2×1 cell, at its crystal's own lattice, with 5 × (H2O taken up) on each face of the cell", "series": ["A free film of wurtzite (P6₃mc) ZnO with (10-10) faces, 6 layers of cations thick, in a 2×1 cell, at its crystal's own lattice, with n × (H2O taken up) on each face of the cell. What changes is the number n.", "A free film of wurtzite (P6₃mc) ZnO with (10-10) faces, 6 layers of cations thick, in a 2×1 cell, at its crystal's own lattice, with both faces ended alike. What changes is the ending.", "A free film of a compound in the phase wurtzite (P6₃mc) with (10-10) faces, 6 layers of cations thick, in a 2×1 cell, at its crystal's own lattice, with 5 × (H2O taken up) on each face of the cell. What changes is the compound."], "method": "Plane-wave PAW DFT in VASP 6.6.1, with static nuclei and a 600 eV cutoff, on a neutral periodic film of Zn24O34H20 with 14 Å of vacuum and a dipole correction. It was cut from the crystal's r²SCAN+rVV10 structure (indexed on a cell of 3.231, 3.231 and 5.200 Å at 90.0°, 90.0° and 120.0°), with a face of 6.461 × 5.200 Å at 90.0°. Energies are on a 3×2 k-mesh that is shifted off Γ. Levels are on a 3×4 one with Γ, which can miss a band's edge, and so are HSE06's energies, as differences from r²SCAN+rVV10's. One-shot HSE06 is HSE06's energy and levels on r²SCAN+rVV10's orbitals, without self-consistency. There is no vibrational energy, substrate or electrode. The learned potential PET-MAD, with an electrostatic term of ours, relaxed 1563 arrangements of a face on 2 cuts of the crystal, with the inside held, and then 64 whole films. With its steps, r²SCAN+rVV10 relaxed 9 structures, and this is the lowest that keeps the phase. The others ended +0.02, +0.29, +0.33, +0.35, +0.36, +0.55, +0.57 and +0.58 eV from it. One that only DFT keeps may have little or no barrier against leaving its phase. No larger cell was searched, and no other phase unless the film fell into it. Its cations were cut only as they can be in the face's smallest cell. Every atom was free, with no symmetry. The other functionals' values are single points on that structure and on its crystal's. By our own marks, a film keeps its phase if at most a twentieth of its middle layers' bonds break, as few are new, and as vectors they lie within 0.28 Å of the crystal's on average. A bond that moves by over 1.2 Å counts as broken.", "known_errors": ["r²SCAN+rVV10's adsorption energies of water, with no vibrations, against 10 heats measured on oxides' powders: 39% off on average (our mark is 25%), and 10 are too large in size; the changes between them are 59% off (mark 50%), and 26 of 33 go the right way. This missed our marks.", "r²SCAN+rVV10's adsorption energies of water and ammonia, with no vibrations, against 6 from thermal desorption off single faces of TiO2 and MgO: 24% off on average (our mark is 25%), and 5 are too large in size; the changes between them are 40% off (mark 50%), and 6 of 6 go the right way. This met our marks.", "r²SCAN+rVV10's surface energies with water, against 7 measured on powders: 62% off on average (our mark is 25%), and 0 are too large in size; the changes between them are 92% off (mark 50%), and 13 of 17 go the right way. This missed our marks.", "The crystals' ionisation energies in HSE06, one-shot or self-consistent, against 9 from photoemission on oxides and GaN: 7% off on average (our mark is 10%), and 3 are too large in size; the changes between them are 71% off (mark 50%), and 24 of 27 go the right way. This missed our marks.", "A search with twice the effort, from another seed, found a lower form, by over 0.02 J/m², in 3 of 34 films with an ending or moved ions that keep their phase. The largest gain was 0.09 J/m², or 8% of their mean surface energy.", "The records give the forms so found, but a film with no such start may have missed as much.", "With hydrogen on the faces, the levels depend on which of several nearly tied arrangements is lowest. In 33 of our first 94 watered films with several forms, those within 0.1 eV of each other differed by over 0.5 eV in the vacuum's step, and by up to 1.9 eV, or 30% of an ionisation energy.", "In PBEsol, Quantum ESPRESSO's energies for each area differ from VASP's by 1.1% on average, in 82 of our bare films.", "On average over the 27 of our bare ZnO films that had both, one-shot HSE06 differs from self-consistent HSE06 by 0.4% in the energy for each area, +0.32 eV (+5.0%) in the ionisation energy and +0.09 eV (+3.4%) in the gap."], "doubts": ["Some of these results are doubtful; see the notes after them."], "thickness_at_the_crystal's_density_nm": 1.68, "r²SCAN+rVV10_phase": "Of the 48 bonds that its middle has as cut, it has broken 0, and it has made 0 new. As vectors they lie 0.01 Å from the crystal's. The coordination there is 4.0. So it keeps its phase.", "energies": {"about": "The film's energy over that of its crystal and the gases, for the area of its two faces, so it's their mean. The cell takes up 10 H2O, as free molecules at 0 K.", "surface_energy_J_per_m2": {"r²SCAN+rVV10": -1.247, "r²SCAN": -1.173, "PBEsol": -1.26, "LDA": -1.838, "one-shot HSE06": -1.006}, "the_compound's_usual_phase": "wurtzite (P6₃mc)", "the_film's_energy_over_that_phase's_crystal_and_the_gases_meV_per_cation": {"r²SCAN+rVV10": -218.0, "r²SCAN": -205.1, "PBEsol": -220.2, "LDA": -321.3, "one-shot HSE06": -175.8}, "coverage": "14.88 × (H2O taken up) per nm²", "energy_of_the_change_from_the_bare_film_eV": {"for": "each (H2O taken up)", "r²SCAN+rVV10": -1.065, "r²SCAN": -0.961, "PBEsol": -0.948, "LDA": -1.247, "one-shot HSE06": -0.845, "methods_agree_on_the_sign": "yes"}}, "r²SCAN+rVV10_stress": {"about": "The film's stress beyond its crystal's, as the mean of its two faces. It's positive where a face would shrink, and x is along the cell's first axis.", "surface_stress_N_per_m": {"xx": 0.05, "yy": 0.06, "xy": 0.23}}, "r²SCAN+rVV10_polarisation": {"cations'_mean_shift_against_the_anions_along_x_y_and_the_normal_A": {"in_the_crystal": [0.0, 0.624, 0.0], "in_the_film's_middle": [-0.001, 0.624, -0.003]}, "about_that_shift": "The film's is the crystal's, plus the mean change in each middle cation's offset from the centre of the 5 anions that are its nearest in the unstrained crystal.", "that_shift_in_the_middle_along_the_crystal's_as_percent_of_it": 100}, "levels_eV": {"the_top's_vacuum_over_the_bottom's": {"r²SCAN+rVV10": 0.02, "r²SCAN": 0.02, "PBEsol": 0.02, "LDA": 0.02}, "about_the_edges": "Against the vacuum beside each face. The film's own edges are its last filled and first empty levels, wherever in the film they lie. The crystal's edges are those of the bulk, placed by the mean potential at the middle layers' cations, so they leave out surface states and confinement.", "the_film's_own_edges": {"r²SCAN+rVV10": {"top": {"ionisation_energy": 5.78, "electron_affinity": 4.23}, "bottom": {"ionisation_energy": 5.76, "electron_affinity": 4.21}, "gap": 1.55}, "one-shot HSE06": {"top": {"ionisation_energy": 6.84, "electron_affinity": 3.93}, "bottom": {"ionisation_energy": 6.83, "electron_affinity": 3.91}, "gap": 2.92}}, "the_crystal's_edges": {"r²SCAN+rVV10": {"top": {"ionisation_energy": 5.73, "electron_affinity": 4.55}, "bottom": {"ionisation_energy": 5.71, "electron_affinity": 4.53}, "gap": 1.19}, "one-shot HSE06": {"top": {"ionisation_energy": 6.79, "electron_affinity": 4.22}, "bottom": {"ionisation_energy": 6.78, "electron_affinity": 4.2}, "gap": 2.58}}, "change_in_the_crystal's_ionisation_energy_from_the_bare_film_as_the_faces'_mean": {"r²SCAN+rVV10": -0.54, "one-shot HSE06": -0.53, "methods_agree_on_the_sign": "yes"}}, "r²SCAN+rVV10_structure": {"about": "Coordinations are Hoppe's effective ones, with their weighted bond lengths. An anion's charge is Bader's, with its hydrogens'. A face's anions are those down to 1.2 Å under its outer layer of cations.", "space_group_within_0.05_A": "P1", "its_cut_leaves_two_like_faces": true, "the_crystal": {"coordination": 4.0, "bond_A": 1.969, "bader_charge_e": 1.27, "anions": ["4 O on 4 cations at 1.97 Å, -1.27 e"]}, "layers_of_cations_from_the_top": {"coordination": [4.0, 4.0, 4.0, 4.0, 4.0, 4.0], "bond_A": [1.964, 1.97, 1.97, 1.969, 1.97, 1.964], "bader_charge_e": [1.29, 1.27, 1.27, 1.27, 1.27, 1.29]}, "each_face's_anions_and_any_foreign_ones_inside": {"top": ["2 O on 4 cations at 1.97 Å, -1.27 e", "4 OH on 2 cations at 1.96 Å, -0.65 e", "3 OH2 on 0 cations, -0.00 e"], "bottom": ["2 O on 4 cations at 1.97 Å, -1.27 e", "4 OH on 2 cations at 1.96 Å, -0.65 e", "3 OH2 on 0 cations, -0.00 e"]}, "cell_A": [[6.461, 0.0, 0.0], [0.0, 5.2, 0.0], [0.0, 0.0, 37.2]], "fractional_positions": {"H": "0.6089 0.7398 0.8121; 0.7266 0.3269 0.8002; 0.9535 0.2409 0.7980; 0.3275 0.4546 0.7870; 0.6390 0.6828 0.7719; 0.2414 0.2168 0.7665; 0.7656 0.0058 0.7622; 0.2534 0.7590 0.7512; 0.0562 0.4373 0.7306; 0.6755 0.4136 0.7184; 0.4234 0.9081 0.2817; 0.8045 0.9312 0.2695; 0.0018 0.2541 0.2488; 0.5138 0.5021 0.2380; 0.9898 0.7121 0.2336; 0.3865 0.1801 0.2281; 0.0754 0.9504 0.2131; 0.7014 0.7390 0.2023; 0.4742 0.8246 0.2000; 0.3556 0.2369 0.1879", "O": "0.8135 0.1726 0.8002; 0.5776 0.6111 0.7943; 0.1996 0.3796 0.7777; 0.7470 0.8891 0.7412; 0.2477 0.9251 0.7395; 0.5301 0.3828 0.7126; 0.9729 0.3682 0.7112; 0.5016 0.8867 0.6637; 0.9998 0.8845 0.6630; 0.2538 0.3863 0.6383; 0.7526 0.3861 0.6373; 0.2522 0.8861 0.5882; 0.7514 0.8858 0.5877; 0.0035 0.3851 0.5628; 0.5015 0.3851 0.5626; 0.0018 0.8825 0.5129; 0.5016 0.8825 0.5126; 0.7521 0.3813 0.4875; 0.2514 0.3812 0.4874; 0.2504 0.8793 0.4375; 0.7523 0.8794 0.4375; 0.5006 0.3791 0.4123; 0.0007 0.3791 0.4118; 0.5008 0.8790 0.3628; 0.0021 0.8789 0.3618; 0.7481 0.3771 0.3370; 0.2500 0.3801 0.3363; 0.7207 0.8621 0.2889; 0.2780 0.8772 0.2875; 0.9961 0.4201 0.2605; 0.4951 0.3843 0.2588; 0.9478 0.8750 0.2224; 0.3245 0.1084 0.2058; 0.5614 0.6705 0.2001", "Zn": "0.5045 0.0050 0.7139; 0.9900 0.9873 0.7131; 0.5030 0.5069 0.6633; 0.0020 0.5061 0.6626; 0.2521 0.0065 0.6384; 0.7491 0.0073 0.6378; 0.2529 0.5061 0.5880; 0.7521 0.5059 0.5874; 0.0024 0.0054 0.5629; 0.5013 0.0054 0.5627; 0.0020 0.5025 0.5126; 0.5016 0.5024 0.5123; 0.7522 0.0010 0.4876; 0.2513 0.0011 0.4875; 0.2500 0.4992 0.4372; 0.7513 0.4992 0.4372; 0.5013 0.9989 0.4127; 0.0015 0.9986 0.4121; 0.4977 0.5001 0.3623; 0.0002 0.4987 0.3616; 0.7502 0.9984 0.3375; 0.2512 0.0002 0.3368; 0.7384 0.4811 0.2869; 0.2528 0.4993 0.2862"}}, "notes_on_the_results": {"doubts": ["It lies on another cut of the crystal than the one that breaks the fewest bonds, on which it ended higher or left its phase. Its cut leaves part of a rumpled layer on each face, so each of its layers here joins parts of two. Like films may lie on either cut, and a difference between them can be mainly due to that.", "The bare film that its change counts from lies on another cut of the crystal, so that change includes rearranging the film from one cut to the other.", "Some of its molecules are on no cation, and can turn at little cost, so its levels and the vacuum's step are those of just one of many nearly tied arrangements."]}, "run_times": ["a crystal's r²SCAN+rVV10 relaxation in VASP, with steps from PET-MAD (4 atoms): 283 s on 8 vCPUs (AMD EPYC).", "a search of the faces with the learned potential PET-MAD, 7 runs (24 to 78 atoms): 106 to 1,297 s each on 16 vCPUs (AMD EPYC, Intel Xeon).", "a film's r²SCAN+rVV10 relaxation in VASP, with steps from PET-MAD, 2 runs (24 atoms): 346 to 435 s each on 16 vCPUs (Intel Xeon).", "a film's r²SCAN+rVV10 relaxation in VASP, with steps from PET-MAD, 15 runs (78 atoms): 945 to 3,167 s each on 32 vCPUs (AMD EPYC, Intel Xeon).", "relaxations with the learned potential PET-MAD, 3 runs (24 to 78 atoms): 14 to 38 s each on 8 vCPUs (AMD EPYC, Intel Xeon).", "a film's single points in VASP, in r²SCAN+rVV10, r²SCAN, PBEsol and the LDA, with Bader's charges by critic2 (78 atoms): 2,594 s on 32 vCPUs (AMD EPYC).", "a film's one-shot HSE06 single point in VASP, after one in r²SCAN+rVV10 (78 atoms): 2,323 s on 32 vCPUs (AMD EPYC).", "a crystal's single points in VASP, in r²SCAN+rVV10, r²SCAN, PBEsol and the LDA, with Bader's charges by critic2, 3 runs (4 to 8 atoms): 141 to 281 s each on 8 vCPUs (AMD EPYC, Intel Xeon).", "a crystal's one-shot HSE06 single point in VASP, after one in r²SCAN+rVV10 (8 atoms): 327 s on 16 vCPUs (AMD EPYC).", "a crystal's one-shot HSE06 single point in VASP, after one in r²SCAN+rVV10, 2 runs (4 atoms): 348 to 370 s each on 8 vCPUs (AMD EPYC).", "a film's single points in VASP, in r²SCAN+rVV10, r²SCAN, PBEsol and the LDA, with Bader's charges by critic2 (24 atoms): 473 s on 16 vCPUs (AMD EPYC).", "a film's r²SCAN+rVV10 single point in VASP, as a triplet (24 atoms): 485 s on 16 vCPUs (Intel Xeon).", "a film's one-shot HSE06 single point in VASP, after one in r²SCAN+rVV10 (24 atoms): 803 s on 16 vCPUs (AMD EPYC).", "a molecule's r²SCAN+rVV10 relaxation in VASP, and its single points in the other functionals (3 atoms): 457 s on 16 vCPUs (AMD EPYC)."]}